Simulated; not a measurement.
{"formula": "Ti3B4", "space_group": "Immm", "property": "surface energy and work function", "of": {"face": "(0 1 1)", "terminations": ["Ti, with B at 0.58 Å beneath it as cut", "Ti, with Ti at 0.59 Å and B at 1.17 Å beneath it as cut"]}, "method": {"name": "r²SCAN on a slab", "program": "dft", "known_error": "In our r²SCAN tests, work functions were 0.2 eV too low on average and up to 0.7 (37 faces of 16 crystals), and five elements' mean surface energies within 21% of measurement; compounds' are untested."}, "notes": ["The surface stress is rough: in our test on one face of a metal, it went from 0.8 to 1.9 N/m with the mesh and the thickness.", "The cut breaks 56.1 Ti–B (2.32 to 2.43 Å) and 32.7 Ti–Ti (2.85 to 3.26 Å) bonds per nm², for the two new faces together.", "The slab's two sides differ, so its energy and stress are their means, and any pair of numbers is in the order of the terminations.", "The slab is bare and stoichiometric. A learned potential (PET-OMat) chose its cut and starting positions, from which r²SCAN relaxed it, with its middle held. A reconstruction may have been missed, and no other thickness was tried."], "structure": {"cell": {"a": 3.032, "b": 3.258, "c": 13.72}, "sites": [["Ti", "2a", 0, 0, 0], ["Ti", "4j", 0.5, 0, 0.1852], ["B", "4i", 0, 0, 0.4356], ["B", "4j", 0.5, 0, 0.3682]], "relaxed_in": "r²SCAN", "starting_structure": "a calculated one from the Materials Project", "slab": {"atoms": 28, "thickness_A": 12.7, "surface_cell": {"a": 3.03, "b": 7.21, "gamma": 77.9}}}, "values": {"mean_surface_energy_J_per_m2": 3.84, "work_function_eV": [2.99, 3.74], "mean_tensile_surface_stress_averaged_over_directions_N_per_m": 1.4, "outer_atoms_move_out_from_slab_middle_A": [{"Ti": -0.14}, {"Ti": -0.16}]}, "ground_state": {"method": "r²SCAN", "program": "dft", "energy_above_hull_meV_per_atom": 0, "magnetic_order": "none"}, "notes_on_the_results": {"notes": ["Another cut of this face gives 3.83 J/m²."]}, "run_times": {"this_property": ["The learned potential PET-OMat, first guess at the structure, which DFT may not use (7 atoms): 14 s on 4 vCPUs (Intel Xeon).", "The learned potential PET-OMat, screening and relaxations of candidate slabs, 3 runs (at most 112 atoms): from 37 s (1 face) to 2.6 min (14 faces) on 16 vCPUs (AMD EPYC), summing to 3.9 min.", "r²SCAN relaxation in a fixed cell, 5 runs (cell with vacuum): from 29 s (14 atoms, 144 k-points, 5 steps) to 7.6 min (56 atoms, 30 k-points, 6 steps) on 16 vCPUs, summing to 18 min.", "r²SCAN single point, 10 runs: from 15 s (14 atoms, 306 k-points, cell with vacuum) to 3.9 min (56 atoms, 72 k-points, cell with vacuum) on 16 vCPUs, summing to 10 min.", "Together these used 8.6 vCPU-hours.", "These runs were for 5 cuts of its faces together."]}}